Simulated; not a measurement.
{"formula": "Na3FeH7", "space_group": "P4_2/mnm", "property": "effective masses", "method": {"name": "r²SCAN without spin–orbit coupling or phonons, as the bare bands' conductivity masses, averaged over each edge's carriers at 300 K", "program": "The DFT code and BoltzTraP2 26.3.1"}, "notes": ["A carrier's mass is the harmonic mean over directions.", "The distance to the next band is the least at one k-point, among the states within 0.1 eV of the edge.", "A density-of-states mass gives the effective density of states at 300 K, and can lie under the conductivity mass where a band isn't parabolic.", "Values are capped at 50 mₑ. A heavier mass is only rough, and the interpolation's noise can make it far too light.", "Coordinates of k are in the reciprocal axes of the conventional cell.", "The remaining notes are on the crystal's structure and ground state.", "The gap in r²SCAN is typically 20 to 30% too narrow, by our tests."], "caution": "Some of these results are doubtful; see the notes after them.", "values": {"electron_mass_mₑ": 1.1, "electron_masses_by_direction_mₑ": {"in the ab plane": 0.86, "along c": 1.9}, "electron_density_of_states_mass_mₑ": 1.7, "effective_density_of_conduction_states_at_300_K_per_cm3": 5.7e+19, "conduction_bottom_at": "near k = (0, 0, 0.32)", "distance_to_the_next_conduction_band_eV": 0.2, "hole_mass_mₑ": 43, "hole_masses_by_direction_mₑ": {"in the ab plane": 38, "along c": "over 50"}, "hole_density_of_states_mass_mₑ": 34, "effective_density_of_valence_states_at_300_K_per_cm3": 5e+21, "valence_top_at": "A", "distance_to_the_next_valence_band_eV": 0.0}, "structure": {"cell": {"a": 9.223, "c": 5.059}, "sites": [["Na", "4f", 0.1155, 0.1155, 0], ["Na", "8i", 0.2001, 0.4664, 0], ["Fe", "4g", 0.2013, 0.7987, 0], ["H", "4g", 0.3182, 0.6818, 0], ["H", "8i", 0.0722, 0.6803, 0], ["H", "8j", 0.259, 0.259, 0.2206], ["H", "8j", 0.3907, 0.3907, 0.3087]], "relaxed_in": "r²SCAN", "starting_structure": "a calculated one from the Open Quantum Materials Database"}, "ground_state": {"method": "r²SCAN", "program": "dft", "energy_above_hull_meV_per_atom": 0, "magnetic_order": "none"}, "notes_on_the_results": {"notes": ["Holes, whose edge lies at A: 37.7 mₑ in the ab plane and 62 along c, with a harmonic mean of 43.3. Their density-of-states mass, with all bands and valleys, is 33.9 mₑ. Two bands meet at the edge, to within 5 meV.", "The gap of these bands, 2.09 eV, is well under HSE06's with spin–orbit coupling, 3.88, but HSE06 can overstate the gaps of such compounds, so either may be the nearer.", "The remaining notes are on the crystal's structure and ground state.", "Learned potentials relaxed some other structures of this formula and put them higher, and DFT didn't calculate them, so one may still be lower."], "on_the_method": {"known_error": "We have no test on bands as narrow as its holes', whose masses depend strongly on the functional, and whose real carriers often hop as small polarons."}}, "run_times": {"this_property": ["r²SCAN single point with band energies, 6 runs (44 atoms, 24 k-points): from 5 s (bands at 30 k-points) to 53 s (bands at 320 k-points) on 16 vCPUs, summing to 2.1 min.", "r²SCAN single point with band energies (44 atoms, 24 k-points, bands at 2 k-points): 15 s on 4 vCPUs (Intel Xeon).", "BoltzTraP2, band interpolation and Boltzmann transport (44 atoms, 10 bands, 367 irreducible k-points): 11 s on 4 vCPUs (AMD EPYC).", "Together these used 35 vCPU-minutes."]}}